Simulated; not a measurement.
{"material": "amorphous SiO₂/largely crystalline HfO₂ with an oxide layer of 75% In and 25% Ho", "family": "dipole layers between amorphous silica and largely crystalline hafnia", "design": {"dopant": "Ho", "codopant": "In", "share": 75}, "added_cations_1e14_per_cm2": {"Ho": 1.81, "In": 5.44}, "method": "Learned potentials made this structure. NEP89 quenched the two films, and PET-MAD relaxed them, and then, with every mass set to 25 u, melted the middle of the stack at 5000 K, held it at 3200 K for 4.5 ps, cooled it to 1400 K in 9 ps and then to 100 K, and relaxed it. r²SCAN in our DFT code at 500 eV (PAW, Γ point, dipole correction) then relaxed it for up to 12 steps, towards 0.12 eV/Å. Atoms tagged 0 stayed where the potentials put them, and those tagged 2 moved as one body. The undoped stacks' and crystalline oxides' values were calculated beforehand in our DFT code, with the same PAW files. A threshold shift is the vacuum step of a blank, which is the same stack with a layer of HfO₂, less this stack's. The learned potential is poor for open 4f shells, so it melted Y in place of Ho, and only the DFT relaxation tells the two apart. There Ho is trivalent, with its 4f electrons held in the core, so their levels are left out of the gap.", "check_against_measurements": "This method missed its check: for six elements, differences between mean shifts were 0.32 V off, where 0.25 was allowed and predicting no change gives 0.44. That supports a large change's direction, and not its size. The other quantities are unchecked. No measured shift was compared for Ho. No measured shift was compared for In.", "limits": "There is no silicon channel, gate metal or fixed charge, and the layer was put at the interface by hand. The potentials have no explicit long-range electrostatics. PET-MAD's energies favour large dipoles more than r²SCAN's do, so it probably exaggerates differences between layers. The slab's free faces can set its gap. The melt's height is fixed by an assumed volume for each oxide, which the added thickness mostly repeats.", "note": "This is one small glass. Its step scatters from glass to glass by 0.6 to 1.2 V, depending on the layer, so only the mean of many is a prediction. A state's shares are as our DFT code divides it among the atoms, and another division would give other shares.", "caution": "Some of these results are doubtful; see the notes after them.", "zero_of_the_shifts": "The blank only adds HfO₂ to HfO₂, which should shift nothing, yet its vacuum step lies 0.26 ± 0.05 V from that of the stack with no layer, for an unknown cause. So the zero of these shifts is unsure by about that much, and those from the blank were mostly more negative than the measured ones. This layer's mean shift is negative from the blank and positive from the stack with no layer, so the calculation doesn't show which way it moves a threshold.", "threshold_shift_of_all_cells_V": {"mean": -0.193, "standard_error": 0.067, "cells": 126, "mean_from_the_stack_with_no_layer": 0.059}, "r2SCAN": {"vacuum_step_hafnia_less_silica_eV": -2.083, "slab_gap_eV": 3.328, "highest_filled_state_shares": {"Si": 0.02, "O": 0.95, "Hf": 0.01, "In": 0.01, "Ho": 0.01}, "lowest_empty_state_shares": {"Si": 0.02, "O": 0.56, "Hf": 0.07, "In": 0.34, "Ho": 0.02}, "threshold_shift_V": 0.166, "largest_force_left_eV_per_angstrom": 0.589, "dopants": {"Ho": {"effective_coordination_number": 4.84, "oxygen_bond_angstrom": 2.205, "share_of_its_oxygens_on_Si": 0.6, "share_of_its_oxygens_on_Hf": 0.5}, "In": {"effective_coordination_number": 4.57, "oxygen_bond_angstrom": 2.112, "share_of_its_oxygens_on_Si": 0.26, "share_of_its_oxygens_on_Hf": 0.7}}, "Si_O_Si_bridges": 41, "oxygens_on_one_Si": 14, "O_O_bonds": 0}, "structure_from_the_learned_potentials": {"cell_angstrom": [10.5, 10.5, 29.0], "elements": "Si Si O O Si O Si O O O O O Si O O O Si O O O O Si O O Si O O O O O Si O O O O O O Si O O Si O O O Si O O O O O O Si O Si O O O Si O Si Si O Si Si Si Si Si O Si O Si O O O O Hf O Hf O O Hf O O Hf Hf Hf O Hf Hf O Hf O O O O O O O O Hf Hf O O O Hf Hf O Hf O O O O O Hf O O Hf Hf O O O Hf O O O O O Hf O O O Hf Hf O O O O Hf Hf Hf O O O O In O O In In In O O In O O O Ho In O O Ho O O O", "tags": "11101100101010010100111100111001100011101110011100100000011110100000011022212222111112112111122221212221221222112112221111211121112221221121212111111111111111111111", "positions_angstrom": [[8.989, 7.149, 11.466], [0.825, 5.104, 11.352], [9.436, 7.68, 9.98], [8.092, 8.083, 7.735], [0.294, 3.039, 9.079], [8.84, 8.276, 12.545], [3.524, 4.917, 7.76], [3.116, 3.634, 6.816], [2.71, 2.899, 14.818], [4.098, 6.416, 5.269], [1.664, 2.359, 17.871], [0.769, 2.7, 5.839], [0.968, 0.951, 11.094], [2.774, 8.664, 6.238], [2.64, 6.227, 7.401], [4.995, 1.486, 9.189], [5.498, 5.743, 5.901], [0.597, 4.506, 9.803], [1.29, 6.825, 5.313], [4.812, 10.078, 5.833], [4.047, 7.622, 12.644], [4.784, 4.256, 10.414], [7.931, 3.865, 11.003], [4.21, 9.717, 10.825], [6.309, 0.128, 6.027], [5.06, 5.32, 7.407], [10.027, 9.835, 14.523], [3.528, 5.297, 13.974], [3.565, 4.363, 9.318], [6.863, 2.955, 7.47], [2.055, 2.389, 6.796], [4.462, 5.156, 11.689], [2.505, 1.029, 10.469], [10.346, 6.828, 7.654], [1.585, 2.335, 8.354], [8.13, 5.674, 8.748], [2.531, 9.67, 13.048], [3.977, 9.289, 12.41], [5.118, 10.067, 13.231], [6.619, 6.899, 5.845], [7.049, 2.481, 11.15], [0.001, 2.045, 10.302], [7.545, 6.424, 11.224], [3.594, 10.123, 8.268], [2.75, 7.057, 6.008], [7.629, 4.75, 15.79], [5.985, 4.961, 9.652], [7.528, 1.719, 9.769], [6.418, 1.572, 5.268], [9.166, 7.465, 5.413], [7.326, 1.399, 12.312], [3.431, 10.082, 6.661], [10.021, 4.987, 5.902], [7.791, 7.989, 6.127], [2.642, 0.963, 6.298], [6.151, 4.342, 5.293], [6.517, 0.387, 7.612], [3.469, 6.127, 12.442], [10.023, 5.939, 11.809], [3.844, 0.384, 9.703], [4.115, 3.768, 14.58], [9.66, 3.036, 7.823], [7.462, 5.208, 10.173], [9.029, 7.041, 8.574], [10.364, 6.546, 6.043], [6.956, 3.012, 5.837], [6.589, 1.735, 8.497], [8.534, 3.008, 5.44], [9.867, 3.431, 6.248], [1.172, 3.934, 12.363], [8.8, 9.626, 15.59], [7.341, 9.453, 5.574], [5.983, 7.486, 23.726], [8.375, 9.235, 21.719], [3.175, 0.485, 23.674], [2.922, 2.184, 19.622], [5.654, 2.236, 21.915], [9.792, 0.482, 22.204], [5.982, 0.486, 23.727], [3.126, 9.236, 21.717], [8.401, 3.022, 16.191], [4.299, 2.272, 18.118], [9.603, 3.999, 20.011], [0.26, 0.629, 17.904], [0.459, 4.012, 18.221], [7.126, 9.235, 23.304], [9.642, 5.67, 17.992], [8.155, 2.243, 19.562], [4.541, 7.486, 22.2], [7.434, 9.871, 14.784], [3.006, 9.291, 19.652], [0.166, 10.08, 10.994], [9.604, 0.637, 19.994], [5.654, 5.735, 21.914], [3.125, 2.237, 21.717], [0.733, 0.482, 23.73], [3.125, 5.739, 21.718], [7.849, 1.964, 14.764], [8.423, 3.986, 23.678], [8.37, 5.613, 19.607], [1.878, 5.733, 23.305], [5.982, 3.987, 23.728], [0.403, 9.234, 21.917], [4.312, 9.293, 18.113], [7.128, 5.735, 23.305], [1.878, 2.233, 23.304], [1.906, 7.569, 19.256], [7.127, 2.234, 23.305], [0.733, 3.984, 23.732], [3.174, 3.985, 23.673], [6.813, 5.908, 18.3], [4.359, 7.495, 20.101], [8.375, 2.236, 21.72], [5.462, 7.596, 18.318], [1.748, 4.019, 19.803], [3.175, 7.486, 23.676], [9.79, 7.483, 22.205], [4.542, 3.986, 22.2], [4.227, 0.533, 20.12], [7.006, 3.948, 19.832], [7.14, 0.49, 19.437], [2.846, 5.765, 19.58], [0.403, 5.733, 21.918], [9.056, 0.22, 16.785], [1.717, 7.668, 15.917], [9.197, 7.43, 20.108], [0.402, 2.234, 21.92], [5.561, 4.055, 18.343], [4.303, 3.979, 20.006], [4.276, 5.799, 18.176], [0.734, 7.483, 23.729], [1.879, 9.232, 23.304], [9.791, 3.983, 22.206], [8.944, 8.055, 16.172], [8.424, 7.486, 23.679], [8.424, 0.484, 23.677], [7.139, 8.577, 18.446], [8.598, 9.333, 19.554], [4.542, 0.487, 22.202], [6.168, 0.96, 14.184], [5.653, 9.236, 21.914], [10.303, 9.176, 18.413], [8.375, 5.737, 21.72], [10.38, 3.394, 15.784], [1.509, 9.352, 14.726], [1.773, 5.479, 17.642], [5.162, 2.789, 13.916], [0.736, 2.892, 13.988], [7.447, 6.671, 16.179], [3.172, 1.598, 16.368], [5.068, 0.758, 16.006], [9.543, 2.423, 18.033], [0.405, 7.362, 17.552], [2.076, 6.17, 11.622], [1.799, 0.369, 19.37], [0.609, 1.268, 12.73], [3.42, 6.216, 16.124], [5.668, 0.537, 18.01], [1.605, 0.214, 16.361], [6.943, 2.585, 17.723], [9.169, 10.353, 12.491], [5.422, 7.279, 16.311], [4.523, 4.241, 16.098], [5.468, 2.942, 11.116]]}, "structure_after_r2SCAN": {"cell_angstrom": [10.5, 10.5, 29.0], "elements": "Si Si O O Si O Si O O O O O Si O O O Si O O O O Si O O Si O O O O O Si O O O O O O Si O O Si O O O Si O O O O O O Si O Si O O O Si O Si Si O Si Si Si Si Si O Si O Si O O O O Hf O Hf O O Hf O O Hf Hf Hf O Hf Hf O Hf O O O O O O O O Hf Hf O O O Hf Hf O Hf O O O O O Hf O O Hf Hf O O O Hf O O O O O Hf O O O Hf Hf O O O O Hf Hf Hf O O O O In O O In In In O O In O O O Ho In O O Ho O O O", "tags": "11101100101010010100111100111001100011101110011100100000011110100000011022212222111112112111122221212221221222112112221111211121112221221121212111111111111111111111", "positions_angstrom": [[9.054, 7.133, 11.493], [1.023, 5.313, 11.114], [9.402, 7.711, 9.994], [8.092, 8.083, 7.735], [0.327, 3.114, 9.056], [8.824, 8.231, 12.622], [3.524, 4.917, 7.76], [3.116, 3.634, 6.816], [2.871, 3.582, 14.714], [4.098, 6.416, 5.269], [1.728, 3.168, 17.355], [0.769, 2.7, 5.839], [1.102, 1.117, 11.17], [2.774, 8.664, 6.238], [2.64, 6.227, 7.401], [4.978, 1.647, 9.06], [5.498, 5.743, 5.901], [0.639, 4.66, 9.623], [1.29, 6.825, 5.313], [4.812, 10.078, 5.833], [4.361, 7.863, 12.277], [4.798, 4.287, 10.385], [8.009, 3.864, 10.91], [4.537, 9.974, 10.693], [6.309, 0.128, 6.027], [5.06, 5.32, 7.407], [9.909, 10.479, 14.355], [3.498, 5.835, 13.704], [3.569, 4.371, 9.316], [6.863, 2.955, 7.47], [2.055, 2.389, 6.796], [4.472, 5.23, 11.626], [2.563, 1.063, 10.402], [10.346, 6.828, 7.654], [1.585, 2.335, 8.354], [8.13, 5.674, 8.748], [2.66, 9.705, 12.692], [4.182, 9.54, 12.235], [5.147, 10.444, 13.161], [6.619, 6.899, 5.845], [7.089, 2.536, 11.078], [0.13, 2.25, 10.422], [7.631, 6.366, 11.286], [3.594, 10.123, 8.268], [2.75, 7.057, 6.008], [7.702, 5.65, 14.903], [6.005, 5.012, 9.657], [7.532, 1.657, 9.766], [6.418, 1.572, 5.268], [9.166, 7.465, 5.413], [7.412, 1.522, 12.273], [3.431, 10.082, 6.661], [10.021, 4.987, 5.902], [7.791, 7.989, 6.127], [2.642, 0.963, 6.298], [6.151, 4.342, 5.293], [6.517, 0.387, 7.612], [3.579, 6.456, 12.124], [10.206, 6.015, 11.772], [3.903, 0.503, 9.605], [4.253, 4.408, 14.364], [9.66, 3.036, 7.823], [7.487, 5.223, 10.162], [9.029, 7.041, 8.574], [10.364, 6.546, 6.043], [6.956, 3.012, 5.837], [6.589, 1.735, 8.497], [8.534, 3.008, 5.44], [9.867, 3.431, 6.248], [1.564, 4.159, 12.059], [8.768, 10.226, 15.497], [7.341, 9.453, 5.574], [5.985, 8.389, 23.148], [8.377, 10.138, 21.141], [3.178, 1.388, 23.096], [2.969, 3.096, 19.078], [5.656, 3.139, 21.338], [9.794, 1.385, 21.627], [5.984, 1.389, 23.149], [3.128, 10.14, 21.139], [8.424, 3.986, 15.611], [4.402, 3.139, 17.627], [9.608, 4.865, 19.441], [0.352, 1.492, 17.513], [0.482, 4.826, 17.634], [7.129, 10.138, 22.726], [9.638, 6.405, 17.42], [8.189, 3.243, 18.986], [4.543, 8.389, 21.622], [7.407, 10.259, 14.636], [2.717, 10.015, 19.114], [0.13, 10.333, 11.197], [9.653, 1.514, 19.421], [5.656, 6.638, 21.336], [3.127, 3.14, 21.14], [0.736, 1.385, 23.152], [3.127, 6.642, 21.14], [7.88, 2.446, 14.646], [8.426, 4.89, 23.101], [8.348, 6.512, 18.996], [1.881, 6.636, 22.727], [5.985, 4.89, 23.15], [0.406, 10.137, 21.339], [3.929, 10.009, 17.551], [7.13, 6.638, 22.727], [1.88, 3.136, 22.727], [1.762, 8.247, 18.878], [7.13, 3.138, 22.727], [0.735, 4.887, 23.155], [3.176, 4.888, 23.095], [6.811, 6.891, 17.682], [4.294, 8.389, 19.542], [8.377, 3.14, 21.142], [5.346, 8.486, 17.736], [1.737, 4.851, 19.257], [3.177, 8.389, 23.098], [9.793, 8.386, 21.627], [4.544, 4.89, 21.623], [4.256, 1.348, 19.54], [6.999, 4.915, 19.328], [7.2, 1.491, 19.072], [2.837, 6.566, 19.048], [0.405, 6.637, 21.34], [8.907, 0.698, 16.806], [1.695, 8.49, 15.434], [9.097, 8.367, 19.438], [0.404, 3.137, 21.342], [5.561, 4.972, 17.768], [4.295, 4.886, 19.461], [4.236, 6.695, 17.623], [0.737, 8.386, 23.152], [1.882, 10.135, 22.726], [9.793, 4.886, 21.628], [8.932, 8.671, 16.06], [8.426, 8.389, 23.101], [8.426, 1.387, 23.099], [6.838, 9.723, 18.029], [8.619, 10.286, 18.858], [4.544, 1.39, 21.624], [6.197, 1.431, 14.058], [5.655, 10.139, 21.336], [10.686, 10.009, 18.038], [8.377, 6.641, 21.142], [10.442, 4.263, 15.283], [1.475, 10.19, 14.202], [1.788, 6.287, 17.07], [5.248, 3.298, 13.799], [0.989, 3.358, 13.779], [7.274, 7.524, 15.383], [3.306, 2.088, 16.046], [5.211, 1.29, 15.854], [9.581, 3.228, 17.423], [0.367, 8.14, 17.018], [2.21, 6.484, 11.246], [1.813, 1.33, 18.985], [1.196, 1.519, 12.814], [3.369, 7.072, 15.581], [5.584, 1.157, 17.91], [1.548, 1.039, 15.854], [7.09, 3.721, 17.177], [8.944, 10.313, 12.372], [5.312, 8.176, 15.72], [4.778, 5.125, 15.724], [5.511, 2.977, 11.077]]}, "notes_on_the_results": {"known_limit": "Where our DFT code holds a lanthanide's 4f shell in the core, it uses pslibrary's PAW files with an added f projector. That projector was set by agreement with VASP, so a repeat in VASP isn't wholly independent. "}, "run_times": ["melt and quench of 2 cells with the learned potential PET-MAD, 64 runs (164 atoms): 1,989 to 6,169 s each on 4 vCPUs (AMD EPYC, Intel Xeon).", "r²SCAN relaxation in our DFT code, 128 runs (164 atoms): 141 to 1,187 s each on 16 vCPUs (AMD EPYC, Intel Xeon).", "HSE06 single point in our DFT code, 4 runs (164 atoms): 423 to 1,317 s each on 16 vCPUs (AMD EPYC, Intel Xeon)."]}